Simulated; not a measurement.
{"formula": "Sr4Y2Cu4Fe2O15", "space_group": "Fmmm", "property": "magnetic moments under pressure", "method": {"name": "r²SCAN+U (U = 2.5 eV on Fe), from cells of slightly less and more volume with the shape and atoms relaxed, at 0 K", "program": "dft", "known_error": "In our tests of r²SCAN on three strongly magnetic metals, the net moment's fall with pressure was within 12% of the measured one in two of them, but three times too small in YFe₂, and in 29 crystals whose d ln m/d ln V was 1 or more, another meta-GGA found no magnetic order in half, and typically differed by a factor of two in the rest."}, "notes": ["The remaining notes are on the crystal's structure and ground state.", "r²SCAN binds monovalent Cu in oxides too weakly against divalent Cu and the metal, by about 0.1 eV for each Cu atom in our test against measurement. So it makes Cu₂O unstable against CuO and Cu, though the real one is stable.", "r²SCAN+U can choose the wrong magnetic order, or give one to a crystal that really has none."], "caution": "The crystal's structure or ground state is in some doubt; see the notes after the results.", "structure": {"cell": {"a": 7.649, "b": 7.688, "c": 22.332}, "sites": [["Sr", "16m", 0, 0.2416, 0.0916], ["Y", "8c", 0, 0.25, 0.25], ["Cu", "16n", 0.2475, 0, 0.3239], ["Fe", "8g", 0.2423, 0, 0], ["O", "4a", 0, 0, 0], ["O", "8e", 0.25, 0.25, 0], ["O", "8i", 0, 0, 0.1801], ["O", "8i", 0, 0, 0.3089], ["O", "16j", 0.25, 0.25, 0.1855], ["O", "16n", 0.2161, 0, 0.4192]], "relaxed_in": "r²SCAN+U (U = 2.5 eV on Fe)", "starting_structure": "a calculated one from the Materials Project"}, "values": {"log_moment_slope_with_log_volume": 0.3, "hydrostatic_bulk_modulus_GPa": 137}, "ground_state": {"method": "r²SCAN+U", "program": "dft", "energy_above_hull_meV_per_atom": 43, "magnetic_order": "antiferromagnetic"}, "notes_on_the_results": {"notes": ["With 2% less and more volume (steps of 0.02 in ln V), and the shape and atoms relaxed, in the same magnetic order, the pressure changes by +2.86 and −2.61 GPa, which is a bulk modulus of 137 GPa. Each 1% of volume changes a by 0.30%, b by 0.21% and c by 0.49%.", "The integral of the spin density's size, which is 0.41 μB per atom, changes by −0.63% when squeezed and by +0.56% when stretched, so d ln m/d ln V is 0.30.", "The remaining notes are on the crystal's structure and ground state.", "The crystal comes out as a metal with its U, which suits insulators: a U favours moments, and an order of charges or orbitals that would open a gap can be missed."]}, "run_times": {"this_property": ["r²SCAN+U relaxation in a fixed cell, 6 runs (27 atoms, 243 k-points, spin-polarised): from 92 s (2 steps) to 3.1 min (5 steps) on 16 vCPUs (AMD EPYC), summing to 15 min."]}}